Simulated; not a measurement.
{"formula": "Na2CeSnCl8", "space_group": "P2/m", "property": "Bader charges", "method": {"name": "r²SCAN+rVV10, with Bader's analysis of the density", "program": "our DFT code", "known_error": "In our tests on over 100 crystals, our DFT code's and VASP's mean charges of an element differed by 0.01 e in the median, and by about 0.3 e at most, in perchlorates, where our DFT code's match a calculation with all the electrons."}, "notes": ["Sites are numbered by element in the order of the structure's list, and are given only where an element's atoms differ by 0.05 e or more.", "A Bader charge is not an oxidation state: in a salt it's usually smaller, and in an alloy it also counts how the atoms share the space.", "Our own script averages the atoms' charges, and gives any maximum of the density on a bond between two like atoms of a non-metal or metalloid to those atoms.", "Electrons between the atoms, as in an electride, count as an atom's unless the density has a maximum there.", "The values leave out spin–orbit coupling.", "The remaining notes are on the crystal's structure and ground state.", "r²SCAN leaves the 4f electron of trivalent Ce at the Fermi level, which can make an insulator a metal. A partly filled 4f shell has several states in r²SCAN, and a calculation can end in one that is up to 0.1 eV per atom above the lowest.", "Without a U, r²SCAN+rVV10 can turn an insulating oxide or halide with moments into a metal.", "r²SCAN+rVV10 can give a metal moments that are too large, or that the real one lacks, and can choose the wrong order."], "caution": "The crystal's structure or ground state is in some doubt; see the notes after the results.", "values": {"mean_charges_e": {"Na": 0.89, "Ce": 2.14, "Sn": 1.62, "Cl": -0.69}, "charges_of_unlike_sites_e": {"Cl1": -0.74, "Cl2": -0.68, "Cl3": -0.68}, "mean_basin_volumes_Å3": {"Na": 9.2, "Ce": 19.6, "Sn": 18.0, "Cl": 33.9}}, "structure": {"cell": {"a": 6.168, "b": 8.34, "c": 6.407, "beta": 92.35}, "sites": [["Na", "2i", 0, 0.2538, 0], ["Ce", "1g", 0.5, 0, 0.5], ["Sn", "1h", 0.5, 0.5, 0.5], ["Cl", "2m", 0.2385, 0, 0.1578], ["Cl", "2n", 0.2433, 0.5, 0.1706], ["Cl", "4o", 0.2678, 0.2541, 0.6546]], "relaxed_in": "r²SCAN+rVV10", "starting_structure": "a calculated one from the Alexandria database"}, "ground_state": {"method": "r²SCAN+rVV10", "program": "our DFT code", "energy_above_hull_meV_per_atom": 108, "magnetic_order": "ferromagnetic"}, "notes_on_the_results": {"notes": ["The remaining notes are on the crystal's structure and ground state.", "The ground state's Fermi level lies about 0.4 eV below a gap of about 0.5 eV, with 1 hole between them for every 12 atoms.", "Spin–orbit coupling takes the ground state's density of states at the Fermi level from 0.59 to 0.16 per eV per atom. So large a change may come from a sharp peak, and is then unreliable."]}, "run_times": {"this_property": ["Our DFT code, r²SCAN+rVV10 single point with Bader charges (12 atoms, 256 k-points, spin-polarised): 3.4 min on 16 vCPUs (Intel Xeon)."]}}